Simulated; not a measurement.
{"formula": "ScPuCl5", "space_group": "C2/c", "property": "relaxed structure and formation energy", "method": {"name": "r²SCAN+rVV10", "program": "dft", "known_error": "On compounds of Pa to Cm in our tests, with or without rVV10, it missed over 50 measured formation enthalpies by 0.07 to 0.08 eV per atom and 147 volumes by 2.2% on average."}, "notes": ["A learned potential took the relaxation's first steps, and DFT finished it. No distortion of lower symmetry was looked for, except any that an order of spins or orbitals brings, so the crystal may be unstable against one.", "The values with spin–orbit coupling rest on a further run, with no atom moved and the spins started along c. All the others leave it out. With Pa to Cm we haven't tested the coupling's effect on the formation energy against measurement, and it can differ much between functionals and between programs.", "The hull is built from a list of measured and predicted phases of these elements, in the same method. Most of those were relaxed by a learned potential and then loosely by DFT, which in a few left the potential's cell as it was.", "In our tests the cohesive energies of 22 transition metals missed by 0.4 eV per atom on average, and a compound carries its elements' errors in proportion.", "In our tests the cohesive energies of Th to Cm missed by up to 1 eV per atom.", "The density takes Pu's mass number as 244.", "A label such as Cl1 counts that element's sites, in the structure's order.", "Our list of phases has no other structure of this formula, so none was compared.", "A partly filled 5f shell has several states in r²SCAN, and a calculation can end in one that is up to 0.1 eV per atom above the lowest, with another gap and another ranking of the magnetic orders.", "The moments on plutonium are the spins alone, without the orbital moment, which opposes the spin and is usually as large or larger. The real moments on plutonium, and their order, may be quite different, or they may vanish. With five 5f electrons plutonium's real moment is about 1 μB at most, and with six it is zero, so a larger spin here doesn't mean a larger real moment.", "Plutonium has no stable isotope, so this crystal is radioactive.", "Its two gaps alone don't show whether spin–orbit coupling has inverted the bands.", "With spin–orbit coupling a gap in r²SCAN+rVV10 is usually too narrow, unless the bands are inverted, so it needn't be nearer the real one than the gap without.", "r²SCAN+rVV10 can choose the wrong magnetic order, or give one to a crystal that really has none."], "structure": {"cell": {"a": 9.147, "b": 9.232, "c": 9.501, "beta": 112.25}, "sites": [["Sc", "4c", 0.25, 0.25, 0], ["Pu", "4e", 0, 0.0731, 0.25], ["Cl", "4e", 0, 0.7614, 0.25], ["Cl", "8f", 0.0729, 0.3274, 0.1212], ["Cl", "8f", 0.1997, 0.0064, 0.5575]], "relaxed_in": "r²SCAN+rVV10", "before_relaxation": {"source": "a calculated one from the Alexandria database", "space_group": "C2/c", "cell": {"a": 9.439, "b": 9.712, "c": 9.519, "beta": 112.58}, "sites": [["Sc", "4c", 0.25, 0.25, 0], ["Pu", "4e", 0, 0.0671, 0.25], ["Cl", "4e", 0, 0.7689, 0.25], ["Cl", "8f", 0.084, 0.3085, 0.1338], ["Cl", "8f", 0.2048, 0.0004, 0.5489]]}}, "values": {"formation_energy_eV_per_atom": -2.367, "energy_above_hull_meV_per_atom": 94, "cohesive_energy_eV_per_atom": 4.43, "band_gap_eV": 0.2, "gap_is_direct": false, "least_direct_gap_eV": 0.22, "density_g_per_cm3": 4.17, "volume_Å3_per_atom": 26.52, "magnetic_order": "ferromagnetic", "kind_of_order_is_decided_in_this_method": true, "net_moment_μB_per_formula_unit": 6.0, "formation_energy_with_spin_orbit_eV_per_atom": -2.323, "band_gap_with_spin_orbit_eV": 0.1, "dimensions_of_bonding": 3, "is_polar": false, "nearest_neighbours_Å": {"Sc–Cl": 2.42, "Pu–Cl": 2.84}, "neighbours": {"Sc": "6 Cl (2 at 2.42, 2 at 2.51 and 2 at 2.60 Å) [ScCl₆ octahedron, angles 86 to 94°]", "Pu": "7 Cl at 2.84 to 3.12 Å", "Cl1": "2 Sc at 2.60 Å (175° apart) and 1 Pu at 2.88 Å", "Cl2": "1 Sc at 2.42 Å and 1 Pu at 2.84 Å", "Cl3": "1 Sc at 2.51 Å and 2 Pu at 2.87 and 3.12 Å"}, "shortest_distances_of_other_pairs_Å": {"Sc–Pu": 3.96}, "lowest_mixture_of_other_formulas": [{"formula": "Pu2Cl5", "space_group": "C2/c", "share_of_atoms": 0.5, "formation_energy_eV_per_atom": -2.505, "structure_is_from": "OQMD"}, {"formula": "ScCl3", "space_group": "R-3", "share_of_atoms": 0.286, "formation_energy_eV_per_atom": -2.51, "structure_is_from": "the Materials Project"}, {"formula": "ScCl2", "space_group": "R3m", "share_of_atoms": 0.214, "formation_energy_eV_per_atom": -2.289, "structure_is_from": "Alexandria"}], "energy_above_that_mixture_meV_per_atom": 94}, "notes_on_the_results": {"notes": ["Through its 6 Cl, Sc shares edges with 4 Pu, and corners with 2 Sc (Sc–Cl–Sc 175°). Through its 7 Cl, Pu shares edges with 4 Sc and 2 Pu.", "The formation energy is relative to hcp Sc (ferromagnetic in r²SCAN+rVV10, unlike the real metal; the moments lower that metal by about 40 meV per Sc atom), distorted δ-Pu (not its usual form, antiferromagnetic in r²SCAN+rVV10, unlike the real metal) and Cl₂ molecules.", "The band gap is indirect, from Γ to the zone-boundary point k = (0, 1, 0). Both edges of the gap belong to the majority spin. The least direct gap within one spin lies at the zone-boundary point k = (0, 1, 0). r²SCAN puts the filled 5f levels of plutonium too high and the empty ones too low, so the real gap may be much wider than r²SCAN's, as it was by 1.5 to 2 eV in our tests of three dioxides. Here k is in the reciprocal axes of the conventional cell."]}, "run_times": {"relaxation_and_ground_state": ["The learned potential PET-OMat, first guess at the structure, which DFT may not use (14 atoms): 9 s on 4 vCPUs (AMD EPYC).", "r²SCAN+rVV10 single point, 3 runs (14 atoms, spin-polarised): from 48 s (32 k-points, light settings) to 3.6 min (30 k-points) on 4 vCPUs (Intel Xeon), summing to 5.6 min.", "r²SCAN+rVV10 single point, 16 runs (spin-polarised): from 19 s (14 atoms, 36 k-points, light settings) to 4.3 min (56 atoms, 12 k-points, light settings) on 16 vCPUs (Intel Xeon), summing to 21 min.", "r²SCAN+rVV10 relaxation (14 atoms, 48 k-points, spin-polarised, 10 steps): 5.3 min on 16 vCPUs (Intel Xeon).", "r²SCAN+rVV10 single point with band energies, 3 runs (14 atoms, spin-polarised): from 35 s (32 k-points, bands at 14 k-points) to 2.2 min (128 k-points, bands at 127 k-points) on 16 vCPUs (Intel Xeon), summing to 4.0 min.", "r²SCAN+rVV10+SOC single point with band energies, 2 runs (14 atoms, 32 k-points): 8.3 min (bands at 14 k-points) and 10 min (with a search for the band edges over many further k-points) on 16 vCPUs (Intel Xeon).", "Together these used 13 vCPU-hours."]}}